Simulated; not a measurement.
{"material": "Na(110) on Ta-ended Ta₂N(0001) (ε-Fe₂N structure)", "family": "metal films on conducting carbides and nitrides", "design": {"metal": "Na(110)", "substrate": "Ta2N(0001):Ta"}, "interface": "Na(110) on Ta-ended Ta₂N(0001) (ε-Fe₂N structure)", "metal_structure": "bcc", "model": "A clean film on a clean face, at 0 K. It is strained to a common cell with at least six of its atoms to a layer, and never to a smaller one or a multiple of that, even where the two lattices match, so it usually meets the face at many different sites. The work of adhesion is the work to part them, or twice the metal's surface energy if that is less. The contact angle follows from it by the Young–Dupré equation.", "method": "r²SCAN+rVV10 with PAW at 450 eV, in the DFT code. The learned potential PET-MAD searched for the face's reconstruction and the film's placing, and DFT relaxed the lowest that it found, with the ceramic's lower half held and the film's outer layers rigid. There is no dipole correction. Each material's crystal and surface energy, and an insulator's band edges, were calculated once beforehand, and aren't among this design's timed runs.", "check_against_measurements": {"summary": "The work of adhesion was compared with published wetting, mostly read at second hand (Samsonov 1980, Xiao 1996, Nicholas 1998, Frage 2002, and others). Nearly all is of liquid drops, whose works were divided by 0.78, the median ratio of the liquids' measured tensions to the calculated surface energies. Only six pairs on these crystals were scored, too few for a verdict. Changes between Ag, Cu, Co and Ni on TiN were 0.89 J/m² off, against 1.68 for predicting none. The one change of substrate was 2.7 J/m² off, against a single doubtful angle for Co on ZrN, so the least change is supported only for a change of metal. On TiN and TiC, Ag, Cu, Co and Sn came out 0.5 to 1.2 J/m² too high. Pairs that reacted in the laboratory or were disputed were left out, though some are allowed here, such as Co on TiC. The angle was not scored, and the height is unchecked. Those six are all on the rock salt structure. Two that were found later, Cu on Mo₂C and Ag on Ti₂SnC, were missed by 0.1 and 0.2 J/m². The second was calculated to wet fully, so its value is just twice silver's surface energy. The other structures are unchecked, as are films of Sb, Bi and compounds.", "properties": {"work of adhesion": {"bar": "missed, with an error in a change of 1.30 J/m² where at most 0.45 was allowed, on 4 independent changes where 8 were needed", "least_change_taken_as_resolved": "1.5 J/m²"}}}, "warnings": ["This face's ending names its highest atoms, or an ionic crystal's highest cation, which needn't make up its whole outer plane."], "work_of_adhesion_J_per_m2": 0.53, "work_to_part_J_per_m2": 1.63, "work_to_part_before_sides_relax_J_per_m2": 1.66, "work_to_part_by_PET_MAD_J_per_m2": 1.37, "given_back_as_sides_relax_J_per_m2": {"film": 0.02, "ceramic": 0.01}, "contact_angle_degrees": 0, "metal_surface_energy_J_per_m2": 0.26, "ceramic_surface_energy_mean_of_both_faces_J_per_m2": 3.24, "first_layer_above_highest_ceramic_atom_angstrom": 2.82, "first_layer_to_nearest_ceramic_atom": {"Na–Ta": {"least_angstrom": 3.09, "mean_angstrom": 3.17, "film_atoms": 8, "film_atoms_near_the_least": 8, "near_means_within_angstrom": 0.35}, "Na–N": {"least_angstrom": 4.03, "mean_angstrom": 4.47, "film_atoms": 8, "film_atoms_near_the_least": 4, "near_means_within_angstrom": 0.35}}, "in_the_top_angstrom_of_a_cell_of_the_bare_face": "3 Ta", "area_angstrom2": 96.5, "film_principal_strains": [0.0085, -0.045], "angle_as_laid_between_film_shortest_in_plane_bond_and_face_shortest_repeat_degrees": 8.9, "k_mesh": [3, 3, 1], "crystals": ["Ta₂N is indexed in P-31m, with a = 5.279 Å, c = 4.921 Å, as DFT relaxed it. It started from the Materials Project's entry mp-1079438, which PET-MAD relaxed first."], "structure_relaxed_by_PET_MAD": {"cell_angstrom": [[7.918, 4.572, 0.0], [-5.279, 9.143, 0.0], [0.0, 0.0, 31.303]], "elements": ["Ta", "Ta", "Ta", "Ta", "Ta", "Ta", "Ta", "Ta", "Ta", "Ta", "Ta", "Ta", "N", "N", "N", "N", "Ta", "Ta", "Ta", "Ta", "Ta", "Ta", "Ta", "Ta", "Ta", "Ta", "Ta", "Ta", "N", "N", "N", "N", "N", "N", "N", "N", "Ta", "Ta", "Ta", "Ta", "Ta", "Ta", "Ta", "Ta", "Ta", "Ta", "Ta", "Ta", "N", "N", "N", "N", "Ta", "Ta", "Ta", "Ta", "Ta", "Ta", "Ta", "Ta", "Ta", "Ta", "Ta", "Ta", "N", "N", "N", "N", "N", "N", "N", "N", "Na", "Na", "Na", "Na", "Na", "Na", "Na", "Na", "Na", "Na", "Na", "Na", "Na", "Na", "Na", "Na", "Na", "Na", "Na", "Na", "Na", "Na", "Na", "Na", "Na", "Na", "Na", "Na", "Na", "Na", "Na", "Na"], "positions_angstrom": [[-0.903, 1.537, 13.804], [1.671, 6.147, 13.733], [-3.522, 6.118, 13.8], [-0.878, 10.825, 13.694], [1.711, 2.948, 13.703], [4.329, 7.58, 13.766], [-0.872, 7.598, 13.748], [1.746, 12.163, 13.837], [-0.799, 4.529, 13.779], [1.82, 9.216, 13.767], [-3.409, 9.053, 13.732], [4.423, 4.646, 13.754], [2.618, 4.578, 12.585], [-2.623, 4.563, 12.604], [0.0, 9.168, 12.583], [-5.27, 9.135, 12.604], [6.158, 7.625, 11.374], [0.875, 7.65, 11.348], [3.508, 12.195, 11.368], [3.505, 3.075, 11.34], [0.865, 1.509, 11.369], [3.506, 6.088, 11.343], [-1.764, 6.089, 11.377], [0.876, 10.658, 11.334], [0.885, 4.584, 11.338], [3.546, 9.145, 11.362], [-1.748, 9.151, 11.348], [6.169, 4.562, 11.38], [-0.004, 3.044, 10.112], [2.641, 7.628, 10.108], [-2.641, 7.619, 10.116], [5.277, 3.056, 10.108], [5.284, 6.094, 10.119], [-0.006, 6.107, 10.11], [2.647, 10.667, 10.11], [2.632, 1.529, 10.109], [-0.88, 1.523, 8.859], [1.76, 6.095, 8.859], [-3.519, 6.095, 8.859], [-0.879, 10.667, 8.859], [1.76, 3.049, 8.859], [4.4, 7.62, 8.859], [-0.879, 7.62, 8.859], [1.76, 12.192, 8.859], [-0.881, 4.572, 8.859], [1.759, 9.143, 8.859], [-3.52, 9.143, 8.859], [4.398, 4.572, 8.859], [2.64, 4.571, 7.675], [-2.639, 4.571, 7.675], [0.0, 9.143, 7.675], [-5.279, 9.143, 7.675], [-1.736, 3.007, 6.427], [0.904, 7.578, 6.427], [-4.375, 7.578, 6.427], [3.543, 3.007, 6.427], [0.903, 1.564, 6.427], [3.543, 6.136, 6.427], [-1.736, 6.136, 6.427], [0.903, 10.707, 6.427], [0.834, 4.572, 6.427], [3.474, 9.143, 6.427], [-1.805, 9.143, 6.427], [6.113, 4.572, 6.427], [0.001, 3.048, 5.5], [2.64, 7.62, 5.5], [-2.639, 7.62, 5.5], [0.001, 12.191, 5.5], [5.279, 6.095, 5.5], [0.0, 6.095, 5.5], [2.64, 10.667, 5.5], [-2.639, 10.667, 5.5], [6.44, 11.012, 16.629], [2.892, 10.738, 16.7], [-0.619, 9.823, 16.555], [3.563, 14.246, 16.606], [0.128, 13.316, 16.693], [-3.598, 13.192, 16.579], [0.662, 16.82, 16.601], [2.38, 7.369, 16.628], [0.163, 5.232, 19.802], [4.451, 9.214, 19.779], [0.817, 8.645, 19.807], [5.098, 12.652, 19.766], [1.491, 12.076, 19.869], [-2.139, 11.507, 19.734], [2.141, 15.517, 19.818], [-1.477, 14.932, 19.765], [6.592, 11.222, 22.827], [2.962, 10.651, 22.827], [-0.667, 10.08, 22.827], [3.622, 14.08, 22.827], [-0.007, 13.508, 22.827], [-3.636, 12.937, 22.827], [0.653, 16.937, 22.827], [2.302, 7.222, 22.827], [0.158, 5.222, 25.803], [4.447, 9.222, 25.803], [0.818, 8.651, 25.803], [5.107, 12.651, 25.803], [1.478, 12.08, 25.803], [-2.152, 11.508, 25.803], [2.137, 15.508, 25.803], [-1.492, 14.937, 25.803]]}, "structure_relaxed_by_DFT": {"cell_angstrom": [[7.918, 4.572, 0.0], [-5.279, 9.143, 0.0], [0.0, 0.0, 31.303]], "elements": ["Ta", "Ta", "Ta", "Ta", "Ta", "Ta", "Ta", "Ta", "Ta", "Ta", "Ta", "Ta", "N", "N", "N", "N", "Ta", "Ta", "Ta", "Ta", "Ta", "Ta", "Ta", "Ta", "Ta", "Ta", "Ta", "Ta", "N", "N", "N", "N", "N", "N", "N", "N", "Ta", "Ta", "Ta", "Ta", "Ta", "Ta", "Ta", "Ta", "Ta", "Ta", "Ta", "Ta", "N", "N", "N", "N", "Ta", "Ta", "Ta", "Ta", "Ta", "Ta", "Ta", "Ta", "Ta", "Ta", "Ta", "Ta", "N", "N", "N", "N", "N", "N", "N", "N", "Na", "Na", "Na", "Na", "Na", "Na", "Na", "Na", "Na", "Na", "Na", "Na", "Na", "Na", "Na", "Na", "Na", "Na", "Na", "Na", "Na", "Na", "Na", "Na", "Na", "Na", "Na", "Na", "Na", "Na", "Na", "Na"], "positions_angstrom": [[-0.922, 1.568, 13.768], [1.662, 6.176, 13.719], [-3.528, 6.152, 13.759], [-0.904, 10.83, 13.7], [1.698, 2.93, 13.697], [4.329, 7.542, 13.743], [-0.897, 7.552, 13.722], [1.715, 12.129, 13.782], [-0.765, 4.518, 13.756], [1.845, 9.204, 13.751], [-3.385, 9.059, 13.713], [4.459, 4.644, 13.723], [2.62, 4.576, 12.602], [-2.627, 4.562, 12.623], [0.0, 9.165, 12.61], [-5.269, 9.133, 12.618], [6.156, 7.624, 11.372], [0.875, 7.641, 11.354], [3.513, 12.194, 11.365], [3.507, 3.067, 11.346], [0.872, 1.507, 11.364], [3.508, 6.088, 11.347], [-1.761, 6.086, 11.373], [0.874, 10.659, 11.349], [0.888, 4.576, 11.348], [3.535, 9.141, 11.366], [-1.747, 9.15, 11.357], [6.167, 4.566, 11.372], [-0.003, 3.043, 10.119], [2.64, 7.625, 10.112], [-2.638, 7.616, 10.123], [5.279, 3.052, 10.113], [5.283, 6.093, 10.121], [-0.004, 6.101, 10.116], [2.644, 10.664, 10.117], [2.636, 1.524, 10.113], [-0.88, 1.523, 8.859], [1.76, 6.095, 8.859], [-3.519, 6.095, 8.859], [-0.879, 10.667, 8.859], [1.76, 3.049, 8.859], [4.4, 7.62, 8.859], [-0.879, 7.62, 8.859], [1.76, 12.192, 8.859], [-0.881, 4.572, 8.859], [1.759, 9.143, 8.859], [-3.52, 9.143, 8.859], [4.398, 4.572, 8.859], [2.64, 4.571, 7.675], [-2.639, 4.571, 7.675], [0.0, 9.143, 7.675], [-5.279, 9.143, 7.675], [-1.736, 3.007, 6.427], [0.904, 7.578, 6.427], [-4.375, 7.578, 6.427], [3.543, 3.007, 6.427], [0.903, 1.564, 6.427], [3.543, 6.136, 6.427], [-1.736, 6.136, 6.427], [0.903, 10.707, 6.427], [0.834, 4.572, 6.427], [3.474, 9.143, 6.427], [-1.805, 9.143, 6.427], [6.113, 4.572, 6.427], [0.001, 3.048, 5.5], [2.64, 7.62, 5.5], [-2.639, 7.62, 5.5], [0.001, 12.191, 5.5], [5.279, 6.095, 5.5], [0.0, 6.095, 5.5], [2.64, 10.667, 5.5], [-2.639, 10.667, 5.5], [6.484, 10.916, 16.613], [2.908, 10.848, 16.644], [-0.653, 9.668, 16.553], [3.565, 14.384, 16.585], [0.08, 13.175, 16.649], [-3.555, 13.282, 16.558], [0.667, 16.709, 16.604], [2.387, 7.455, 16.599], [0.17, 5.22, 19.781], [4.453, 9.215, 19.752], [0.824, 8.646, 19.796], [5.1, 12.65, 19.722], [1.49, 12.073, 19.844], [-2.138, 11.499, 19.693], [2.142, 15.509, 19.81], [-1.476, 14.93, 19.735], [6.593, 11.221, 22.829], [2.964, 10.65, 22.829], [-0.666, 10.078, 22.829], [3.623, 14.078, 22.829], [-0.006, 13.507, 22.829], [-3.635, 12.936, 22.829], [0.654, 16.936, 22.829], [2.304, 7.221, 22.829], [0.159, 5.221, 25.805], [4.448, 9.221, 25.805], [0.819, 8.65, 25.805], [5.108, 12.65, 25.805], [1.479, 12.078, 25.805], [-2.15, 11.507, 25.805], [2.139, 15.507, 25.805], [-1.49, 14.936, 25.805]]}, "work_of_adhesion_is_capped": "The calculated work to part is larger than the metal's own work of cohesion, so the work of adhesion is the latter. The work to part is the interface's, and a margin of under about 0.1 J/m² doesn't settle which would break first.", "run_times": ["search of a film's placings with PET-MAD (104 atoms): 49 s on 16 vCPUs (AMD EPYC).", "r²SCAN+rVV10 relaxation of a slab, 5 runs (32 to 104 atoms): 27 to 323 s each on 16 vCPUs (AMD EPYC, Intel Xeon)."]}